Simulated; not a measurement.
{"material": "amorphous Ge₃₂Si₂₉Te₃₉", "nominal_atomic_percent": {"Ge": 32.0, "Si": 29.0, "Te": 39.0}, "how_its_cells_were_made": "A learned potential (a NEP) cooled 6 melts of about 100 atoms (starting temperature 1200 K) at 0.7 K/ps, under 0.3 GPa, and another, PET-MAD, annealed them. VASP, in r²SCAN+rVV10 without spin, then relaxed each glass's atoms and volume at 0 K. The melts were cooled under a load, which was chosen to bring six trial glasses near their measured densities. So fast a quench leaves more disorder than a real glass has, and the composition may really crystallise or unmix.", "cell": "Number 6 of 6. One cell's values scatter about the glass's.", "atoms_in_the_cell": {"Ge": 32, "Si": 29, "Te": 39}, "structure": {"method": "A learned potential's quench, last relaxed in r²SCAN+rVV10 by our DFT code.", "cubic_cell_side_angstrom": 14.114, "positions_angstrom": {"Ge": [[13.79, 11.94, 0.06], [11.94, 12.15, 7.88], [3.55, 11.85, 0.98], [4.29, 3.25, 12.66], [6.72, 3.7, 1.3], [2.97, 13.87, 11.29], [12.21, 0.81, 1.49], [6.14, 0.6, 3.35], [1.68, 8.3, 0.96], [7.07, 1.65, 9.94], [4.13, 0.9, 13.27], [3.92, 3.44, 10.27], [13.69, 3.38, 7.42], [9.35, 6.12, 12.55], [7.92, 2.57, 12.04], [7.89, 5.62, 2.2], [11.29, 1.85, 8.87], [1.98, 8.51, 5.69], [11.71, 5.73, 8.85], [3.15, 4.76, 0.08], [8.45, 0.77, 13.6], [1.72, 10.55, 14.1], [10.85, 3.78, 3.76], [3.26, 2.61, 5.19], [8.69, 0.14, 6.74], [12.68, 6.88, 2.6], [1.77, 7.3, 9.09], [11.02, 0.63, 13.27], [7.12, 9.38, 3.37], [13.14, 3.54, 4.85], [5.81, 3.35, 8.57], [6.28, 13.76, 13.05]], "Si": [[5.84, 7.78, 13.84], [5.27, 10.67, 4.32], [6.53, 7.56, 1.98], [6.95, 6.26, 12.42], [13.87, 6.97, 0.38], [8.23, 12.08, 5.75], [7.0, 1.46, 5.48], [3.29, 10.92, 3.16], [3.65, 0.84, 3.32], [13.81, 9.65, 11.22], [11.48, 13.15, 11.44], [6.45, 4.06, 13.08], [3.01, 0.11, 1.09], [9.69, 4.0, 11.36], [9.29, 8.83, 4.18], [10.87, 7.81, 11.8], [1.86, 9.04, 3.31], [1.26, 10.38, 7.17], [7.75, 1.55, 1.71], [6.7, 12.46, 3.93], [9.7, 6.06, 0.8], [8.83, 5.07, 4.31], [0.6, 6.55, 5.87], [5.78, 11.68, 0.08], [3.7, 7.08, 0.5], [12.44, 11.22, 12.29], [5.01, 10.13, 6.59], [9.08, 0.59, 9.09], [13.19, 7.58, 12.24]], "Te": [[4.89, 1.2, 6.99], [10.4, 8.1, 9.37], [11.23, 0.51, 6.3], [12.22, 6.68, 6.3], [2.87, 12.89, 4.67], [9.83, 1.3, 3.24], [3.59, 6.15, 10.82], [6.13, 9.89, 12.46], [1.82, 1.94, 10.07], [9.3, 12.46, 10.32], [1.86, 5.04, 7.48], [13.47, 9.27, 3.69], [13.2, 13.81, 9.73], [3.41, 11.31, 8.17], [9.28, 4.17, 8.85], [5.71, 13.46, 10.47], [10.31, 10.01, 12.95], [0.72, 0.26, 13.88], [2.16, 10.14, 11.56], [11.86, 2.8, 11.87], [0.59, 4.5, 0.19], [0.12, 5.85, 10.69], [14.09, 1.32, 3.76], [12.09, 12.28, 1.98], [7.31, 10.51, 7.54], [4.39, 7.68, 6.6], [8.74, 7.04, 5.9], [10.33, 8.41, 1.8], [0.76, 5.26, 3.7], [13.92, 12.07, 6.04], [1.16, 1.32, 6.47], [11.33, 4.21, 1.2], [10.41, 10.94, 5.06], [4.26, 3.57, 2.19], [6.26, 6.79, 10.04], [4.27, 7.09, 3.0], [6.97, 3.97, 5.59], [13.44, 9.52, 8.67], [7.8, 11.47, 1.78]]}}, "density": {"method": "The volume that VASP's r²SCAN+rVV10 gave after the learned potential's quench.", "known_error": "It was about 4% under the measured density in 32 chalcogenide glasses and films.", "g_per_cm3": 4.79}, "thermal_conductivity": {"method": "Calculated by the harmonic theory of Allen and Feldman, in r²SCAN+rVV10 without spin, by our plane-wave PAW DFT code. That relaxed the cell's atoms again at its volume, to 0.003 eV/Å, and found its force constants by perturbation theory, at 300 eV and Γ. They were interpolated to 4×4×4 wavevectors, with the long-ranged forces of the Born charges. A mode's diffusivity sums its couplings to the others by the heat flux, and we gave that sum's delta function a Gaussian's standard deviation of 0.44 meV, which is four spacings of the lower half of the modes. The modes have Bose–Einstein statistics, and the structure is frozen at every temperature. Anharmonicity, the long free paths of sound waves, any electrons' heat and a film's interfaces are left out.", "known_error": "It usually reads low, and it failed its check on changes. For about 35 chalcogenide glasses and films at room temperature, it gave a median of about 0.75 of the measured value, and 0.6 to 1.15 for eight in ten. Most bulk selenides read about 0.7, as did Ge₂Sb₂Te₅, the best-measured film, while one laboratory's films and two Te-rich glasses mostly read high. It followed the changes among bulk Ge–Ga–Se glasses, but among like tellurides it did worse than assuming none. Other temperatures are unchecked, and many such glasses soften or crystallise below 600 K.", "at_300_k_w_per_m_k": 0.182, "along_x_y_and_z_at_300_k_w_per_m_k": [0.189, 0.184, 0.171], "by_temperature_w_per_m_k": {"100 K": 0.16, "150 K": 0.172, "200 K": 0.177, "250 K": 0.18, "300 K": 0.182, "400 K": 0.183, "500 K": 0.184, "600 K": 0.185}}, "dielectric_response": {"method": "Perturbation theory in r²SCAN+rVV10 by our DFT code, on one shifted k-point, with the ions' part from the harmonic modes at Γ. One soft mode can dominate that part in a cell.", "known_error": "These weren't checked against measurements, and defect levels in a quenched cell's gap can inflate them. In 99 chalcogenide cells the electronic constant was a median 6% above that of a method in VASP, and the static one 9%. In this cell, the program warned that the k-points may be too few for this response.", "electronic_dielectric_constant": 15.5, "static_dielectric_constant": 22.6, "mean_born_charges_e": {"Ge": 0.96, "Si": 0.99, "Te": -1.52}}, "run_times": ["r²SCAN+rVV10 relaxation, perturbation theory with a field and Allen–Feldman sums in our DFT code (100 atoms): 788 s on 16 vCPUs (AMD EPYC)."]}